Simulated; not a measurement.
{"formula": "C18H16O5S", "space_group": "P-1", "property": "orbital make-up of the electronic states", "method": {"name": "r²SCAN+rVV10, with Löwdin's projections of the states", "program": "our DFT code", "known_error": "In our tests on 61 crystals, our DFT code and VASP agreed within 0.05 eV on a centre and 1 point on a share nine times in ten, but another choice of orbitals often changes a share by 10 to 60% of itself, and typically moves a centre by 0.1 eV, or by 0.3 for an early metal's d and 0.7 for a metal's p."}, "notes": ["Our DFT code projects the states on free atoms' orbitals, made orthogonal by Löwdin's method, and our own script averages over energy, so counts and shares are approximate.", "A shell's centre is the mean energy of the middle 80% of its filled states, over all its element's atoms, and its marks are the means around their 10% and 90% points. Its count includes its share of the bonds, so a formally empty shell has one too.", "What a shell has below the lowest energy that is counted, as in the 2s bands of N, O and F, is left out, so its count can be short.", "Energies are from the valence-band top, and states are counted down to −12 eV. A shell may have gaps between its marks, so its centre is a mean and needn't be a level. Weight in a distant band can pull a mark far out, and the centre too.", "The shares of the highest filled and the lowest empty state are means over any states that are degenerate with them. Those within 0.3 eV can differ, since a flatter band nearby can outweigh that state.", "The rest of the states lies in shells that aren't named, such as most elements' outer s, or in no orbital, as between the atoms.", "The remaining notes are on the crystal's structure and ground state.", "In a crystal of molecules, the gap in r²SCAN+rVV10 was typically 35 to 45% narrower than by G₀W₀ in our tests."], "values": {"filled_shells": {"C 2p": {"electrons_per_atom": 2.7, "centre_eV": -5.23, "lower_mark_eV": -9.5, "upper_mark_eV": -1.5}, "H 1s": {"electrons_per_atom": 0.7, "centre_eV": -5.67, "lower_mark_eV": -9.7, "upper_mark_eV": -3.0}, "O 2p": {"electrons_per_atom": 4.5, "centre_eV": -3.82, "lower_mark_eV": -7.6, "upper_mark_eV": -1.1}, "S 3p": {"electrons_per_atom": 2.7, "centre_eV": -4.48, "lower_mark_eV": -7.4, "upper_mark_eV": -0.3}}, "shares_within_0.3_eV_of_the_valence_band_top_percent": {"O 2p": 43, "C 2p": 27, "S 3p": 20, "H 1s": 2, "the rest": 8}, "shares_within_0.3_eV_of_the_conduction_band_bottom_percent": {"C 2p": 79, "O 2p": 15, "H 1s": 1, "S 3p": 1, "the rest": 4}, "shares_of_the_highest_filled_state_percent": {"O 2p": 41, "C 2p": 30, "S 3p": 20, "H 1s": 2, "the rest": 7}, "shares_of_the_lowest_empty_state_percent": {"C 2p": 77, "O 2p": 16, "H 1s": 2, "S 3p": 1, "the rest": 4}}, "structure": {"cell": {"a": 4.896, "b": 12.189, "c": 13.542, "alpha": 69.95, "beta": 84.88, "gamma": 78.08}, "sites": [["C", "2i", -0.0101, 0.2202, 0.3425], ["C", "2i", 0.0089, 0.3457, 0.4457], ["C", "2i", 0.0921, 0.1837, 0.9104], ["C", "2i", 0.1156, 0.6749, 0.6333], ["C", "2i", 0.1288, 0.6053, 0.8713], ["C", "2i", 0.1414, 0.808, 0.7371], ["C", "2i", 0.1993, 0.922, 0.7129], ["C", "2i", 0.221, 0.722, 0.8353], ["C", "2i", 0.2116, 0.1386, 0.4], ["C", "2i", 0.2354, 0.2646, 0.5004], ["C", "2i", 0.2895, 0.7693, 0.2911], ["C", "2i", 0.3367, 0.1605, 0.4771], ["C", "2i", 0.3576, 0.9477, 0.7788], ["C", "2i", 0.3729, 0.593, 0.6846], ["C", "2i", 0.3563, 0.1117, 0.0637], ["C", "2i", 0.3807, 0.7486, 0.9011], ["C", "2i", 0.3666, 0.2935, 0.5804], ["C", "2i", 0.4571, 0.8597, 0.8718], ["H", "2i", -0.02, 0.7293, 0.1469], ["H", "2i", 0.0713, 0.574, 0.5353], ["H", "2i", 0.0822, 0.8537, 0.0446], ["H", "2i", 0.086, 0.3888, 0.1494], ["H", "2i", 0.1322, 0.9891, 0.6384], ["H", "2i", 0.1501, 0.5631, 0.9563], ["H", "2i", 0.1375, 0.8497, 0.2564], ["H", "2i", 0.2098, 0.121, 0.8739], ["H", "2i", 0.1901, 0.6925, 0.3287], ["H", "2i", 0.2902, 0.0589, 0.3803], ["H", "2i", 0.4157, 0.034, 0.757], ["H", "2i", 0.4387, 0.752, 0.2311], ["H", "2i", 0.4676, 0.534, 0.6409], ["H", "2i", 0.4393, 0.6825, 0.9769], ["H", "2i", 0.5258, 0.6422, 0.6943], ["H", "2i", 0.4836, 0.901, 0.4824], ["O", "2i", 0.2733, 0.2041, 0.9776], ["O", "2i", 0.2841, 0.0163, 0.0873], ["O", "2i", 0.2978, 0.3861, 0.5992], ["O", "2i", 0.3777, 0.5384, 0.1381], ["O", "2i", 0.428, 0.7939, 0.3687], ["S", "2i", 0.334, 0.4923, 0.819]], "relaxed_in": "r²SCAN+rVV10", "starting_structure": "a measured one from the Crystallography Open Database"}, "ground_state": {"method": "r²SCAN+rVV10", "program": "our DFT code", "energy_above_hull_meV_per_atom": 203, "magnetic_order": "none"}, "run_times": {"this_property": ["Our DFT code, r²SCAN+rVV10 single point with density of states (80 atoms, 54 k-points, 300-point k-mesh for the density of states): 4.0 min on 16 vCPUs (AMD EPYC)."]}}